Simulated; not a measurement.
{"formula": "Fe2Rh5Cu", "space_group": "I4/mmm", "property": "orbital make-up of the electronic states", "method": {"name": "r²SCAN, with Löwdin's projections of the states", "program": "our DFT code", "known_error": "In our tests on 61 crystals, our DFT code and VASP agreed within 0.05 eV on a centre and 1 point on a share nine times in ten, but another choice of orbitals often changes a share by 10 to 60% of itself, and typically moves a centre by 0.1 eV, or by 0.3 for an early metal's d and 0.7 for a metal's p."}, "notes": ["Our DFT code projects the states on free atoms' orbitals, made orthogonal by Löwdin's method, and our own script averages over energy, so counts and shares are approximate.", "A shell's centre is the mean energy of the middle 80% of its filled states, over all its element's atoms, and its marks are the means around their 10% and 90% points. Its count includes its share of the bonds, so a formally empty shell has one too.", "Energies are from the Fermi level, and states are counted down to −12 eV. A shell may have gaps between its marks, so its centre is a mean and needn't be a level. Weight in a distant band can pull a mark far out, and the centre too.", "Densities of states are of both spins, and are converged to about 5%, except beside narrow peaks and in dips. Those at the Fermi level are averaged over about 0.1 eV, so beside a steep edge they take in its tail.", "The rest of the states lies in shells that aren't named, such as most elements' outer s, or in no orbital, as between the atoms. Most metals' empty p shells aren't projected on, so their neighbours' counts and shares take in part of that weight.", "The remaining notes are on the crystal's structure and ground state.", "r²SCAN puts the magnetic metals Cr, Fe and Co too low in energy beside many of their compounds, so one that has been made can seem unstable, most of all where that element is among its competing phases.", "r²SCAN can give a metal moments that are too large, or that the real one lacks, and can choose the wrong order."], "values": {"filled_shells": {"Fe 3d": {"electrons_per_atom": 6.4, "centre_eV": -3.55, "lower_mark_eV": -5.3, "upper_mark_eV": -1.0}, "Rh 4d": {"electrons_per_atom": 8.3, "centre_eV": -2.73, "lower_mark_eV": -5.1, "upper_mark_eV": -0.6}, "Cu 3d": {"electrons_per_atom": 9.7, "centre_eV": -3.0, "lower_mark_eV": -4.5, "upper_mark_eV": -1.6}}, "states_at_the_fermi_level_per_eV_per_atom": 0.65, "mean_states_per_eV_per_atom_in_ranges_from_the_fermi_level": {"−1.5 to 0 eV": 1.32, "−0.3 to 0 eV": 0.89, "0 to 0.3 eV": 0.66, "0 to 1.5 eV": 0.86}, "shares_at_the_fermi_level_percent": {"Rh 4d": 69, "Fe 3d": 15, "Cu 3d": 3, "the rest": 13}, "states_at_the_fermi_level_per_eV_per_atom_of_its_element": {"Fe 3d": 0.38, "Rh 4d": 0.72, "Cu 3d": 0.14}}, "structure": {"cell": {"a": 5.372, "c": 7.381}, "sites": [["Fe", "4c", 0, 0.5, 0], ["Rh", "2a", 0, 0, 0], ["Rh", "8f", 0.25, 0.25, 0.25], ["Cu", "2b", 0, 0, 0.5]], "relaxed_in": "r²SCAN", "starting_structure": "a calculated one from the Alexandria database"}, "ground_state": {"method": "r²SCAN", "program": "our DFT code", "energy_above_hull_meV_per_atom": 75, "magnetic_order": "ferromagnetic"}, "notes_on_the_results": {"notes": ["Within 1.5 eV of the Fermi level the density of states, per eV and atom and averaged over about 0.1 eV, is highest (1.81) at −0.65 eV. Within 1.5 eV of the Fermi level it is lowest (0.62) at +0.10 eV."]}, "run_times": {"this_property": ["Our DFT code, r²SCAN single point with density of states (8 atoms, 9×9×9 k-mesh, 17×17×17 k-mesh for the density of states, spin-polarised): 39 s on 16 vCPUs (AMD EPYC)."]}}